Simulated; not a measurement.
{"conductor": "Ir (fcc)", "grain_boundary": "asymmetric 52.2° boundary (3 -4 0)/(2 -11 10) (Σ75)", "guest": "O", "series": ["One O atom in each repeat of the asymmetric 52.2° boundary (3 -4 0)/(2 -11 10) (Σ75) of Ir (fcc)"], "method_of_the_energies": "Plane-wave PAW DFT in our DFT code, at 0 K, without vibrations or spin–orbit coupling. The periodic cell has 241 atoms, and two boundaries about 16 Å apart, which an inversion makes alike. r²SCAN relaxed its atoms (to 0.015 eV/Å, on a coarser mesh, and without the program's test for saddles) and its third vector. The energies are single points on a mesh of 18 k-points in the whole zone, in a single layer along the normal, with a Gaussian smearing of 0.15 eV extrapolated to none, and with the search for lower electronic states on. Those in PBEsol and RPBE are on r²SCAN's structures, scaled evenly to each method's own bulk volume. The plane waves fade out smoothly around 570 eV in r²SCAN, 510 eV in PBEsol and 510 eV in RPBE. The segregation energy is the cost of moving the guest to the boundary from the perfect crystal, so a negative one favours the boundary. In the perfect crystal the guest has the lowest of 4 forms that r²SCAN relaxed, in holes that a learned potential proposed or in an atom's place. That cell is fixed, and has 144 sites and 70 k-points. Any of the host's atoms that are gained or lost count at the bulk's energy. The clean boundary has the same cutoffs and k-points.", "method_of_the_resistance": "Landauer transmission at zero bias between two semi-infinite perfect crystals, from plane-wave PAW DFT in our DFT code, in r²SCAN, PBEsol, LAK (the meta-GGA of Lebeda, Aschebrock and Kümmel) and PBEsol+SOC (with spin–orbit coupling), all on one structure. The junction's potential comes from a slab of 355 atoms, with about 15 Å or more of each crystal, k-points that span 38 Å or more, a Gaussian smearing of 0.1 eV and no search for lower electronic states. Each crystal's potential comes from a bulk run of its own. The plane waves fade out smoothly around 570 eV in r²SCAN, 510 eV in PBEsol, 570 eV in LAK and 510 eV in PBEsol+SOC. The conductance per area, G, is averaged over the electrons' energies at 300 K, with the atoms at rest, and is summed over 42 inequivalent k-points in r²SCAN, on a fixed mesh of 10×8. With G₁ and G₂ the perfect crystals' ballistic conductances, the specific resistance is 1/G − (1/G₁ + 1/G₂)/2, a formula that takes the arriving electrons' directions to be randomised. 1 fΩ m² is 10⁻¹⁵ Ω m². The junction is one boundary of the periodic cell, cut midway to the next on each side, and not relaxed again. The program's second, refined self-consistent run was left out.", "structure_found_by": "The clean boundary is the lowest that r²SCAN relaxed after a search on learned potentials. The learned potential PET-MAD relaxed one O atom in each of 183 of the boundary's holes, which gave 132 unlike sites that lie within 4 Å of its plane and beside a disturbed atom. This series takes that potential's three lowest, and others spread evenly over its ranks. This one was number 16 from the lowest, and r²SCAN relaxed it, with no annealing. The guests repeat with the cell.", "tests": "For three lone O and C atoms at such boundaries in Ru and Cu, finer meshes at the boundary changed the segregation energy by at most 0.025 eV (2.5%). A finer sum over k-points, with 15 Å of each crystal in place of 11, changed the added resistance by at most 3% of itself. Thicker grains weren't tested with a guest. Without one, grains about 1.7 times as thick changed the resistance by 7% in MoSi2, by 4% in Cu and by under 2% in seven other conductors. On 15 ordered grain boundaries in 11 conductors, 25 Å of each crystal in the slab changed the resistance by at most 0.5%. As a second code, SIESTA with TBtrans repeated 21 of our smaller general boundaries and faults in PBEsol, on the same structures and by the same formula. Of those, 9 had guests, and all were drawn at random. Our DFT code's whole resistance differed from SIESTA's by a median 0.9%, and by at most 19%.", "lab_check": "We found no usable measurement of what a known amount of an impurity adds to a boundary's resistance. On elemental metals' clean boundaries this method missed its lab check, as in earlier studies, since real polycrystals resisted up to several times as much. These energies haven't been compared with measurements.", "geometry": {"chosen": "At random, from the boundaries with unlike planes on the two sides that fit a small periodic cell, are turned by over 15° and lie over 10° from a symmetric one, leaving out those near Σ3 to Σ11. It stands for a general boundary, but isn't a draw from a real film's.", "lower grain": {"plane": "(3 -4 0)", "along_x": "[4 3 1]"}, "upper grain": {"plane": "(2 -11 10)", "along_x": "[5 0 -1]"}, "disorientation_deg": 52.2, "that_smallest_equivalent_rotation's_axis_from_the_boundary's_normal_deg": 90, "sigma": 75, "largest_strain_of_either_grain_in_the_plane_percent": 0.0, "r²SCAN_lattice_constants_A": [3.845, 3.845, 3.845]}, "guests_per_nm2": 0.9, "segregation_energy_eV": {"r²SCAN": -1.39, "PBEsol": -1.57, "RPBE": -1.25}, "resistance": {"r²SCAN": {"specific_resistance_fOhm_m2": 0.61, "conductance_per_fOhm_m2": 0.9054, "perfect_crystal's_ballistic_conductance_per_fOhm_m2": {"lower grain": 2.04, "upper grain": 2.01}, "percent_of_channels_reflected": {"lower grain": 55.6, "upper grain": 54.9}, "percent_that_must_reflect_for_want_of_a_channel_at_the_same_wavevector_of_this_cell": {"lower grain": 4.0, "upper grain": 3.0}, "change_in_the_resistance_on_every_other_k_point_percent": 0.0}, "PBEsol": {"specific_resistance_fOhm_m2": 0.593, "conductance_per_fOhm_m2": 0.9238, "perfect_crystal's_ballistic_conductance_per_fOhm_m2": {"lower grain": 2.06, "upper grain": 2.03}, "percent_of_channels_reflected": {"lower grain": 55.1, "upper grain": 54.5}, "percent_that_must_reflect_for_want_of_a_channel_at_the_same_wavevector_of_this_cell": {"lower grain": 4.0, "upper grain": 3.0}, "change_in_the_resistance_on_every_other_k_point_percent": 0.2}, "LAK": {"specific_resistance_fOhm_m2": 0.642, "conductance_per_fOhm_m2": 0.8738, "perfect_crystal's_ballistic_conductance_per_fOhm_m2": {"lower grain": 2.01, "upper grain": 1.97}, "percent_of_channels_reflected": {"lower grain": 56.4, "upper grain": 55.7}, "percent_that_must_reflect_for_want_of_a_channel_at_the_same_wavevector_of_this_cell": {"lower grain": 4.0, "upper grain": 3.0}, "change_in_the_resistance_on_every_other_k_point_percent": 0.0}, "PBEsol+SOC": {"specific_resistance_fOhm_m2": 0.633, "conductance_per_fOhm_m2": 0.8699, "perfect_crystal's_ballistic_conductance_per_fOhm_m2": {"lower grain": 1.95, "upper grain": 1.92}, "percent_of_channels_reflected": {"lower grain": 55.3, "upper grain": 54.8}, "percent_that_must_reflect_for_want_of_a_channel_at_the_same_wavevector_of_this_cell": {"lower grain": 4.0, "upper grain": 3.0}, "change_in_the_resistance_on_every_other_k_point_percent": 0.0}}, "its_range_across_methods_as_percent_of_their_mean": 7.8, "resistivity_that_one_such_boundary_across_a_line_every_10_nm_would_add_uOhm_cm": {"r²SCAN": 6.1, "PBEsol": 5.93, "LAK": 6.42, "PBEsol+SOC": 6.33}, "the_clean_boundary": {"r²SCAN_energy_J_m2": 1.83, "specific_resistance_fOhm_m2": {"r²SCAN": 0.587, "PBEsol": 0.573, "LAK": 0.616, "PBEsol+SOC": 0.612}}, "added_resistance": {"fOhm_m2": {"r²SCAN": 0.024, "PBEsol": 0.021, "LAK": 0.026, "PBEsol+SOC": 0.021}, "as_percent_of_the_clean": {"r²SCAN": 4.0, "PBEsol": 3.6, "LAK": 4.2, "PBEsol+SOC": 3.4}, "agreement": "Every method has the resistance rise.", "fOhm_m2_on_every_other_k_point": {"r²SCAN": 0.023, "PBEsol": 0.021, "LAK": 0.025, "PBEsol+SOC": 0.022}}, "the_boundary": {"about": "In r²SCAN, against the perfect crystal with as many atoms. An atom is disturbed if its dozen or so nearest neighbours lie, as a root mean square, over 0.27 Å from their places on either side. Those counts, the distances and the holes are of the host's atoms alone. A guest's neighbours reach to 1.25 times its shortest bond to another element, allowing for the atoms' sizes.", "guests": [{"height_over_the_boundary's_plane_A": 0.4, "neighbours_A": [["Ir", 1.92], ["Ir", 2.0], ["Ir", 2.03], ["Ir", 2.38]], "Voronoi_volume_A3": 12.3, "Bader_charge_e": -0.91}], "the_guest_in_the_bulk": {"sort": "in an atom's place", "neighbours_A": [["Ir", 1.98], ["Ir", 1.98], ["Ir", 1.98]], "Voronoi_volume_A3": 13.6, "Bader_charge_e": -0.85}, "farthest_that_a_host_atom_moved_A": 0.3, "with_the_guests": {"repeat's_area_A2": 110.9, "excess_volume_A3_per_A2": 0.42, "disturbed_atoms_per_nm2": 37.0, "thickness_of_their_layer_A": 7.7, "change_in_pairs_within_3.28_A_per_nm2": {"Ir–Ir": -26.2}, "shortest_distances_A": {"Ir–Ir": {"here": 2.47, "in_the_bulk": 2.72}}, "roomiest_hole's_distance_to_its_atoms_A": {"here": 2.31, "in_the_bulk": 1.92}}, "clean": {"repeat's_area_A2": 110.9, "excess_volume_A3_per_A2": 0.33, "disturbed_atoms_per_nm2": 36.1, "thickness_of_their_layer_A": 7.7, "change_in_pairs_within_3.28_A_per_nm2": {"Ir–Ir": -25.3}, "shortest_distances_A": {"Ir–Ir": {"here": 2.49, "in_the_bulk": 2.72}}, "roomiest_hole's_distance_to_its_atoms_A": {"here": 2.28, "in_the_bulk": 1.92}}}, "structure": {"repeat_in_the_plane_A": [[9.8028, 0.0, 0.0], [2.2622, 11.3109, 0.0]], "lower_crystal": {"fills_the_heights_below_A": 0.0, "vectors_A": [[0.7541, 3.7703, 0.0], [-9.0487, 3.7703, 0.0], [-2.6392, 0.5278, 0.3845]], "atoms_A": [["Ir", 2.828, 7.277, -0.192]]}, "atoms_between_A": [["Ir", 9.239, 4.032, 0.18], ["Ir", 8.485, 0.261, 0.19], ["Ir", 10.001, 7.807, 0.207], ["Ir", 7.347, 8.318, 0.555], ["Ir", 6.604, 4.566, 0.581], ["Ir", 5.845, 0.796, 0.583], ["Ir", 4.707, 8.862, 0.947], ["Ir", 3.204, 1.329, 0.95], ["Ir", 3.948, 5.093, 0.962], ["Ir", 1.31, 5.616, 1.34], ["Ir", 2.07, 9.4, 1.341], ["Ir", 0.559, 1.841, 1.345], ["Ir", 8.493, 6.137, 1.717], ["Ir", 9.233, 9.924, 1.724], ["Ir", 7.732, 2.361, 1.757], ["Ir", 6.589, 10.444, 2.077], ["Ir", 5.85, 6.674, 2.109], ["Ir", 5.095, 2.914, 2.124], ["Ir", 2.439, 3.426, 2.489], ["Ir", 3.184, 7.209, 2.499], ["Ir", 3.944, 10.981, 2.506], ["Ir", 9.617, 3.934, 2.864], ["Ir", 10.378, 7.778, 2.89], ["Ir", 8.855, 0.188, 2.894], ["Ir", 7.739, 8.238, 3.239], ["Ir", 7.008, 4.473, 3.256], ["Ir", 6.228, 0.704, 3.309], ["Ir", 5.06, 8.764, 3.618], ["Ir", 4.332, 5.021, 3.625], ["Ir", 3.549, 1.268, 3.657], ["Ir", 1.696, 5.568, 4.031], ["Ir", 0.935, 1.75, 4.054], ["Ir", 2.461, 9.365, 4.061], ["Ir", 8.914, 6.08, 4.395], ["Ir", 9.612, 9.875, 4.464], ["Ir", 8.082, 2.231, 4.497], ["Ir", 6.929, 10.325, 4.68], ["Ir", 6.239, 6.543, 4.768], ["Ir", 5.448, 2.854, 4.794], ["Ir", 2.806, 3.423, 5.099], ["Ir", 4.337, 10.896, 5.179], ["Ir", 3.614, 7.093, 5.197], ["Ir", 10.865, 7.699, 5.543], ["Ir", 10.032, 3.877, 5.579], ["Ir", 7.416, 4.442, 5.899], ["Ir", 8.18, 8.111, 5.908], ["Ir", 6.186, 0.689, 5.945], ["Ir", 5.457, 8.56, 6.236], ["Ir", 4.763, 4.874, 6.277], ["Ir", 9.635, 1.445, 6.498], ["Ir", 2.31, 10.014, 6.608], ["Ir", 2.175, 5.477, 6.832], ["Ir", 9.368, 5.995, 7.001], ["Ir", 3.676, 2.188, 7.051], ["Ir", 6.186, 10.964, 7.09], ["O", 7.42, 9.403, 7.277], ["Ir", 6.692, 6.428, 7.437], ["Ir", 7.418, 2.558, 7.568], ["Ir", 10.071, 11.235, 7.709], ["Ir", 10.294, 8.494, 7.894], ["Ir", 1.303, 3.204, 7.968], ["Ir", 1.682, 0.508, 8.083], ["Ir", 4.287, 6.548, 8.204], ["Ir", 4.248, 9.189, 8.366], ["Ir", 5.122, 3.759, 8.586], ["Ir", 5.535, 1.082, 8.65], ["Ir", 8.199, 9.695, 9.012], ["Ir", 8.895, 4.337, 9.048], ["Ir", 8.492, 7.053, 9.149], ["Ir", 9.274, 1.657, 9.186], ["Ir", 2.062, 10.238, 9.338], ["Ir", 2.738, 4.915, 9.479], ["Ir", 2.391, 7.609, 9.519], ["Ir", 3.208, 2.212, 9.657], ["Ir", 5.861, 10.811, 9.827], ["Ir", 6.173, 8.084, 9.91], ["Ir", 6.574, 5.447, 10.033], ["Ir", 6.996, 2.769, 10.185], ["Ir", 7.393, 0.066, 10.382], ["Ir", 9.994, 8.677, 10.571], ["Ir", 10.369, 5.987, 10.643], ["Ir", 0.941, 3.318, 10.679], ["Ir", 1.331, 0.618, 10.827], ["Ir", 3.977, 9.226, 11.012], ["Ir", 4.308, 6.539, 11.065], ["Ir", 4.702, 3.871, 11.213], ["Ir", 5.077, 1.171, 11.351], ["Ir", 7.699, 9.788, 11.55], ["Ir", 8.099, 7.101, 11.706], ["Ir", 8.459, 4.417, 11.722], ["Ir", 8.866, 1.723, 11.894], ["Ir", 11.512, 10.349, 12.049], ["Ir", 2.083, 7.65, 12.175], ["Ir", 2.455, 4.96, 12.249], ["Ir", 2.816, 2.281, 12.378], ["Ir", 5.462, 10.89, 12.53], ["Ir", 5.835, 8.201, 12.67], ["Ir", 6.211, 5.517, 12.778], ["Ir", 6.584, 2.835, 12.887], ["Ir", 6.966, 0.139, 13.038], ["Ir", 9.608, 8.764, 13.219], ["Ir", 9.991, 6.068, 13.316], ["Ir", 10.364, 3.389, 13.401], ["Ir", 0.952, 0.699, 13.546], ["Ir", 3.584, 9.315, 13.699], ["Ir", 3.963, 6.616, 13.804], ["Ir", 4.334, 3.93, 13.925], ["Ir", 4.715, 1.247, 14.053], ["Ir", 7.35, 9.865, 14.221], ["Ir", 7.722, 7.178, 14.352], ["Ir", 8.108, 4.488, 14.423], ["Ir", 8.479, 1.8, 14.553], ["Ir", 11.125, 10.424, 14.716], ["Ir", 1.706, 7.73, 14.841], ["Ir", 2.074, 5.036, 14.959], ["Ir", 2.452, 2.352, 15.082], ["Ir", 5.092, 10.973, 15.219], ["Ir", 5.472, 8.278, 15.356], ["Ir", 5.843, 5.588, 15.476], ["Ir", 6.224, 2.903, 15.586], ["Ir", 6.598, 0.213, 15.733]], "upper_crystal": {"fills_the_heights_above_A": 15.797, "vectors_A": [[9.8028, 0.0, 0.0], [2.2622, 11.3109, 0.0], [0.377, -2.6895, 0.1282]], "atoms_A": [["Ir", 6.598, 0.213, 15.733]]}}, "run_times": ["relaxations of the guest in the boundary's holes, on the learned potential PET-MAD (241 atoms): 737 s on 32 vCPUs (Intel Xeon).", "r²SCAN relaxation of the boundary with its guest, in our DFT code (241 atoms): 579 s on 32 vCPUs (AMD EPYC).", "r²SCAN relaxation of the clean boundary, in our DFT code (239 atoms): 13 s on one H200.", "relaxations of the guest in the perfect crystal's holes, on the learned potential PET-MAD (145 atoms): 149 s on 32 vCPUs (AMD EPYC).", "r²SCAN relaxation of the guest in the perfect crystal, in our DFT code, 4 runs (144 to 145 atoms): 18 to 30 s each on one H200.", "r²SCAN single point of the perfect supercell, in our DFT code, 2 runs (144 atoms): 12 to 70 s each on one H200.", "r²SCAN single point of the guest in the perfect crystal, in our DFT code (144 atoms): 111 s on one H200.", "PBEsol relaxation of the bulk, in our DFT code (1 atoms): 6 s on 16 vCPUs (AMD EPYC).", "PBEsol single point of the guest in the perfect crystal, in our DFT code (144 atoms): 69 s on one H200.", "PBEsol single point of the perfect supercell, in our DFT code (144 atoms): 47 s on one H200.", "RPBE relaxation of the bulk, in our DFT code (1 atoms): 9 s on 16 vCPUs (AMD EPYC).", "RPBE single point of the guest in the perfect crystal, in our DFT code (144 atoms): 69 s on one H200.", "RPBE single point of the perfect supercell, in our DFT code (144 atoms): 40 s on one H200.", "r²SCAN single point of the bicrystal with its guests, in our DFT code (241 atoms): 100 s on one H100.", "r²SCAN single points of the grains' perfect crystals, in our DFT code (1 atoms): 13 s on one H200.", "PBEsol single point of the bicrystal with its guests, in our DFT code (241 atoms): 62 s on one H100.", "PBEsol single points of the grains' perfect crystals, in our DFT code (1 atoms): 9 s on one H200.", "RPBE single point of the bicrystal with its guests, in our DFT code (241 atoms): 53 s on one H100.", "RPBE single points of the grains' perfect crystals, in our DFT code (1 atoms): 13 s on one H200.", "r²SCAN single point of the bicrystal, in our DFT code (239 atoms): 85 s on one H200.", "PBEsol single point of the bicrystal, in our DFT code (239 atoms): 45 s on one H200.", "RPBE single point of the bicrystal, in our DFT code (239 atoms): 49 s on one H200.", "r²SCAN transmission in our DFT code (355 atoms): 388 s on one H100.", "PBEsol transmission in our DFT code (355 atoms): 336 s on one H100.", "LAK transmission in our DFT code (355 atoms): 402 s on one H100.", "transmission in our DFT code, with no result as it ran out of memory: 238 s on one H100.", "PBEsol+SOC transmission in our DFT code, in which at least one calculation stopped for want of memory, 2 runs: 6 to 814 s each on 32 vCPUs (AMD EPYC, Intel Xeon).", "PBEsol+SOC transmission in our DFT code, 2 runs (354 to 355 atoms): 4,566 to 5,128 s each on one H100.", "r²SCAN transmission in our DFT code (354 atoms): 348 s on one H200.", "PBEsol transmission in our DFT code (354 atoms): 281 s on one H200.", "LAK transmission in our DFT code (354 atoms): 348 s on one H200.", "transmission in our DFT code, with no result as it ran out of memory: 138 s on one H200.", "r²SCAN relaxation of the boundary with its guests taken out again, in our DFT code (239 atoms): 834 s on 32 vCPUs (AMD EPYC 9755)."]}